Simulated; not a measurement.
{"formula": "K3(BF4)F2", "space_group": "Cmc2_1", "property": "effective masses", "method": {"name": "r²SCAN without spin–orbit coupling or phonons, as the bare bands' conductivity masses, averaged over each edge's carriers at 300 K", "program": "The DFT code and BoltzTraP2 26.3.1", "known_error": "We have no test on bands as narrow as its holes', whose masses depend strongly on the functional, and whose real carriers often hop as small polarons, while in our tests the electrons' masses of 12 semiconductors were 8% off HSE06's."}, "notes": ["A carrier's mass is the harmonic mean over directions.", "The distance to the next band is the least at one k-point, among the states within 0.1 eV of the edge.", "A density-of-states mass gives the effective density of states at 300 K, and can lie under the conductivity mass where a band isn't parabolic.", "Values are capped at 50 mₑ. A heavier mass is only rough, and the interpolation's noise can make it far too light.", "Coordinates of k are in the reciprocal axes of the conventional cell.", "The remaining notes are on the crystal's structure and ground state.", "The gap of a halide in r²SCAN is typically 25 to 35% too narrow, by our tests."], "caution": "Some of these results are doubtful; see the notes after them.", "structure": {"cell": {"a": 11.778, "b": 8.238, "c": 6.848}, "sites": [["K", "4a", 0, 0.0435, 0], ["K", "8b", 0.2261, 0.3487, 0.1087], ["B", "4a", 0, 0.3627, 0.6855], ["F", "4a", 0, 0.2807, 0.509], ["F", "4a", 0, 0.4703, 0.1559], ["F", "8b", 0.0971, 0.316, 0.7931], ["F", "8b", 0.1617, 0.0718, 0.2708]], "relaxed_in": "r²SCAN", "starting_structure": "a calculated one from the Alexandria database"}, "values": {"electron_mass_mₑ": 0.62, "electron_masses_by_direction_mₑ": {"along b": 0.61, "along c": 0.62, "along a": 0.64}, "electron_density_of_states_mass_mₑ": 0.62, "effective_density_of_conduction_states_at_300_K_per_cm3": 1.2e+19, "conduction_bottom_at": "Γ", "distance_to_the_next_conduction_band_eV": 2.13, "hole_mass_mₑ": "over 50", "hole_masses_by_direction_mₑ": {"along c": 36, "along b": "over 50", "along a": "over 50"}, "hole_density_of_states_mass_mₑ": 32, "effective_density_of_valence_states_at_300_K_per_cm3": 4.5e+21, "valence_top_at": "near k = (0.59, 0, 0)", "distance_to_the_next_valence_band_eV": 0.0}, "ground_state": {"method": "r²SCAN", "program": "dft", "energy_above_hull_meV_per_atom": 62, "magnetic_order": "none"}, "notes_on_the_results": {"notes": ["The valence band comes within 0.02 eV of its top at Γ too.", "Holes, whose edge lies at a point near k = (0.59, 0, 0): 36.2 mₑ along c, 75 along b and 110 along a, with a harmonic mean of 59. Their band comes within 0.02 eV of that edge at Γ, where the gap counts as direct. Their density-of-states mass, with all bands and valleys, is 31.8 mₑ. At the edge's own wavevector, the next band lies 0.06 eV lower. Among the states within 0.1 eV of the edge, that vertical distance falls to zero.", "A check of the slopes at some points suggests that the interpolation makes the holes about 11% too heavy."]}, "run_times": {"this_property": ["r²SCAN single point with band energies, 5 runs (20 atoms, 36 k-points): from 14 s (bands at 91 k-points) to 57 s (bands at 320 k-points) on 16 vCPUs, summing to 3.1 min.", "r²SCAN single point with band energies (20 atoms, 36 k-points, bands at 1 k-point): 14 s on 4 vCPUs (Intel Xeon).", "BoltzTraP2, band interpolation and Boltzmann transport (20 atoms, 13 bands, 223 irreducible k-points): 5 s on 4 vCPUs (AMD EPYC).", "Together these used 52 vCPU-minutes."]}}